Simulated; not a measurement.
{"property": "hyperfine couplings of a paramagnetic defect, as ESR and ENDOR would see them", "host": "α-quartz SiO₂", "formula": "SiO2", "defect": "F on a site of O next to F on a site of O", "symbol": "F_O–F_O", "charge": 1, "spin_S": "1/2", "method": "Every coupling is calculated by DFT, and not measured, in the plane-wave PAW program VASP 6.6.1 (a patched build), with the tensors as in Szász, Hornos, Marsman and Gali (Phys. Rev. B 88, 075202). Each is under its method's name: the screened hybrid HSE06; DD-PBE0, an unscreened hybrid with a share of 1/ε∞ = 0.417 of exact exchange (with ε∞ from r²SCAN in our DFT code); the meta-GGA r²SCAN; or the GGA PBEsol. With less exact exchange a trapped carrier tends to spread further. The cell has 144 sites, on r²SCAN's lattice from our DFT code, with the Γ point alone, a cutoff of 400 eV and the PAW files F, O and Si_GW. The starting structure and the spin came from an earlier search over sites, shapes and spins, in r²SCAN and HSE06 in our DFT code. HSE06 relaxed it at that spin, aiming at forces under 0.05 eV/Å. Each method was then made self-consistent at that one structure and spin, from HSE06's orbitals. The contact term includes VASP's perturbative term for the core's polarisation at F and O, which VASP finds with a GGA's potential in every method. It leaves out the frozen core's polarisation at Si. The calculation is scalar-relativistic, with no spin–orbit coupling, and so has no g shift and no orbital term. It has no vibrations either. Nuclear spins, moments and abundances are from EasySpin's table, after Stone (IAEA INDC(NDS)-0658 and 0650).", "lab_check": "For nuclei other than transition-metal guests' own, the method passed its check against 73 measured couplings of 45 centres: HSE06's median error in a coupling's size was 7%, with 65 within 30%. DD-PBE0's was 7%, r²SCAN's 10% and PBEsol's 19%. HSE06's median error in 16 measured quadrupole couplings' sizes was 8%, and 58 of 71 centres had the point group of their source's model. Signs weren't checked, and many of the measured values were read from abstracts or from others' tables. Another 8 measured centres have no finished calculation.", "known_error": "In tests in HSE06 on a few centres, the largest coupling of the atom with the most spin changed by up to 7% in a cell twice as large (5 centres, in SiC, AlN, Si₃N₄ and HfO₂), by up to 3% with a higher cutoff and finer grids (9 centres), and by under 1% when relaxed further (10). In the first two of those tests, weaker couplings changed by up to 11% and 6%. All of those were at the Γ point. For five more centres in smaller cells of InGaZnO₄, In₂O₃ and ZnO, three of them at a mean-value point, the higher cutoff and finer grids changed none by over 4%. In narrower gaps the spin reaches further, and the errors are larger: for Se⁺ in Si, in PBEsol, 512 sites on a mesh changed the nearest Si's coupling by about 20%, and a weaker one by over a factor of two. Each PAW file was tested on a few small radicals or free ions, against all-electron X2C in PySCF in the same functional, with the coupling's operator by our own code. Each isotope below has VASP's error in a for the worst test with s-like spin, and for the worst with pure p or d spin, whose a comes from polarisation alone, where there was such a test. Those errors are percentages of the all-electron HSE06 value, and a positive one lies on the side away from zero. With p or d spin, much of r²SCAN's and PBEsol's difference from HSE06 in a is this error in the core's treatment, so b and the atoms' spins compare the functionals more fairly. The field gradients weren't tested in that way. Quadrupole couplings of B, Zn, Ga, Ge and In may be somewhat off. Searching 61 defects again, with three times the random moves, found a lower state at 7 of their 183 stable charges (4%).", "definitions": "Couplings are for H = S·A·I, with the state's whole spin S, and include the sign of the isotope's magnetic moment. The isotropic part a is the contact term. The axial part b is half of the dipolar principal value of largest size, so an axial tensor has a + 2b along its axis and a − b across it. At g = 2, 28.0 MHz splits a line by 1 mT. Vzz is the electric field gradient's principal value of largest size, and η is |Vxx − Vyy|/|Vzz|. In the methods other than HSE06, b and Vzz are from the principal values whose axes lie nearest to HSE06's. An atom's spin is the net spin, in electrons, of all the space that is nearer to it than to any other atom, so a vacancy's is shared among its neighbours. The parts by angular momentum are those within its PAW sphere, which misses much of a diffuse orbital and can take in some of a neighbour's. Places are in Å from the defect's middle. They and the axes are in the Cartesian frame of the primitive cell below. A small v is a vacancy.", "notes": ["In the search this charge was never the lowest, at any Fermi level in the gap, so it would be seen only out of equilibrium, as after light or irradiation."], "structure_in_HSE06": {"in_words": "One F lies between the sites, with 1 Si at 1.59 Å. One F lies 0.52 Å from a 2-fold site of O, with 2 Si at 1.68 to 1.86 Å. A 2-fold site of O is empty, 1.15 Å from the F and 2.95 Å from the F. Those two atoms are 2.33 Å apart.", "atoms_as_element_x_y_z_spin": ["F -0.63 0.33 0.18 0.11", "F 0.53 -1.44 -0.80 0.00", "Si 0.95 0.11 0.15 0.21", "Si 0.11 -2.53 -2.00 0.00", "Si 0.19 2.26 1.85 0.40"]}, "spin_on_all_atoms_by_element": {"HSE06": {"F": 0.11, "O": 0.26, "Si": 0.63}, "DD-PBE0": {"F": 0.11, "O": 0.25, "Si": 0.64}, "r²SCAN": {"F": 0.11, "O": 0.27, "Si": 0.62}, "PBEsol": {"F": 0.11, "O": 0.29, "Si": 0.6}}, "isotopes": {"¹⁹F": {"I": "1/2", "γ/2π_MHz/T": 40.078, "natural_abundance_percent": 100.0, "tests_on_radicals": {"with s-like spin": {"all_electron_a_in_HSE06_MHz": 999, "VASP's_error_percent": {"HSE06": -1, "r²SCAN": 7, "PBEsol": 0}}, "with pure p spin": {"all_electron_a_in_HSE06_MHz": 153, "VASP's_error_percent": {"HSE06": 32, "r²SCAN": 205, "PBEsol": 59}}, "VASP's_error_in_b_in_HSE06_percent": 1}}, "²⁹Si": {"I": "1/2", "γ/2π_MHz/T": -8.465, "natural_abundance_percent": 4.6832, "tests_on_radicals": {"with s-like spin": {"all_electron_a_in_HSE06_MHz": -416, "VASP's_error_percent": {"HSE06": 1, "r²SCAN": -5, "PBEsol": 2}}, "with pure p spin": {"all_electron_a_in_HSE06_MHz": -145, "VASP's_error_percent": {"HSE06": 3, "r²SCAN": -15, "PBEsol": 8}}, "VASP's_error_in_b_in_HSE06_percent": -1}}, "¹⁷O": {"I": "5/2", "γ/2π_MHz/T": -5.774, "Q_barn": -0.0256, "natural_abundance_percent": 0.038, "tests_on_radicals": {"with s-like spin": {"all_electron_a_in_HSE06_MHz": -275, "VASP's_error_percent": {"HSE06": 3, "r²SCAN": 15, "PBEsol": 6}}, "with pure p spin": {"all_electron_a_in_HSE06_MHz": -58.8, "VASP's_error_percent": {"HSE06": 5, "r²SCAN": 69, "PBEsol": 19}}, "VASP's_error_in_b_in_HSE06_percent": 2}}}, "about_the_shells": "No symmetry was imposed on the runs. The approximate point group has those of the crystal's operations that keep the nearby atoms within 0.07 Å (0.2 Å in a flexible network, if its bonds match), and the main spins and their couplings within 15%, in HSE06 or on a mesh if one was run. Spins and tensors are averaged over it, since the supercell and its k-point often have less symmetry than the defect. Where they split like nuclei by more than that, the group found is too low. A shell is the nuclei of one element that lie about as far from the defect's middle and whose principal values match within about 5% of the largest, by symmetry or by chance. Its values are their mean, and its place, neighbours and axis are those of one of them. Only the defect's own atoms, those with the most spin and the most strongly coupled are given, and none that lies nearly as close to the defect's image in the next cell. The values are for one frozen structure, whose spin can be gathered on fewer atoms than ESR finds. A real centre that hops or tunnels between like distortions shows their average, and one on another of the host's sites may differ.", "approximate_point_group": "C1", "shells": [{"nucleus": "¹⁹F", "count": 1, "role": "the defect's own", "place_Å": "-0.63 0.33 0.18", "from_the_nearest_atom_with_the_most_spin_Å": 2.68, "neighbours": "1 Si at 1.59 Å", "spin_on_each_atom": {"HSE06": 0.108, "DD-PBE0": 0.107, "r²SCAN": 0.109, "PBEsol": 0.113}, "spin_in_its_sphere_in_HSE06": {"s": 0.005, "p": 0.071}, "isotropic_a_MHz": {"HSE06": 493, "DD-PBE0": 526, "r²SCAN": 518, "PBEsol": 445}, "core's_part_of_a_in_HSE06_MHz": -110, "axial_b_MHz": {"HSE06": 171, "DD-PBE0": 170, "r²SCAN": 177, "PBEsol": 173}, "principal_values_in_HSE06_MHz": [836, 323, 321], "axis_of_b_in_HSE06": "0.65 0.57 0.50"}, {"nucleus": "¹⁹F", "count": 1, "role": "the defect's own", "place_Å": "0.53 -1.44 -0.80", "from_the_nearest_atom_with_the_most_spin_Å": 4.56, "neighbours": "2 Si at 1.68 to 1.86 Å", "spin_on_each_atom": {"HSE06": 0.001, "DD-PBE0": 0.001, "r²SCAN": 0.001, "PBEsol": 0.001}, "isotropic_a_MHz": {"HSE06": 14.0, "DD-PBE0": 9.71, "r²SCAN": 15.9, "PBEsol": 25.0}, "core's_part_of_a_in_HSE06_MHz": 0.01, "axial_b_MHz": {"HSE06": 2.25, "DD-PBE0": 2.09, "r²SCAN": 2.25, "PBEsol": 2.62}, "principal_values_in_HSE06_MHz": [18.5, 11.9, 11.5], "axis_of_b_in_HSE06": "-0.12 0.86 0.49"}, {"nucleus": "²⁹Si", "count": 1, "role": "the one with the most spin in HSE06", "place_Å": "0.19 2.26 1.85", "neighbours": "3 O at 1.59 to 1.60 Å", "spin_on_each_atom": {"HSE06": 0.405, "DD-PBE0": 0.416, "r²SCAN": 0.401, "PBEsol": 0.379}, "spin_in_its_sphere_in_HSE06": {"s": 0.057, "p": 0.097, "d": 0.028}, "isotropic_a_MHz": {"HSE06": -517, "DD-PBE0": -520, "r²SCAN": -534, "PBEsol": -515}, "axial_b_MHz": {"HSE06": -36.1, "DD-PBE0": -37.5, "r²SCAN": -35.7, "PBEsol": -32.6}, "principal_values_in_HSE06_MHz": [-589, -482, -480], "axis_of_b_in_HSE06": "-0.24 0.75 0.61"}, {"nucleus": "²⁹Si", "count": 1, "place_Å": "0.95 0.11 0.15", "from_the_nearest_atom_with_the_most_spin_Å": 2.84, "neighbours": "2 O at 1.58 Å and 2 F at 1.59 to 1.86 Å", "spin_on_each_atom": {"HSE06": 0.208, "DD-PBE0": 0.209, "r²SCAN": 0.205, "PBEsol": 0.201}, "spin_in_its_sphere_in_HSE06": {"s": 0.016, "p": 0.032, "d": 0.021}, "isotropic_a_MHz": {"HSE06": -139, "DD-PBE0": -125, "r²SCAN": -148, "PBEsol": -164}, "axial_b_MHz": {"HSE06": -14.2, "DD-PBE0": -14.3, "r²SCAN": -14.2, "PBEsol": -13.4}, "principal_values_in_HSE06_MHz": [-167, -125, -124], "axis_of_b_in_HSE06": "-0.05 0.79 0.60"}, {"nucleus": "¹⁷O", "count": 1, "place_Å": "1.56 2.61 2.57", "from_the_nearest_atom_with_the_most_spin_Å": 1.59, "neighbours": "2 Si at 1.59 to 1.63 Å", "spin_on_each_atom": {"HSE06": 0.083, "DD-PBE0": 0.081, "r²SCAN": 0.085, "PBEsol": 0.088}, "spin_in_its_sphere_in_HSE06": {"s": 0.006, "p": 0.063}, "isotropic_a_MHz": {"HSE06": -48.6, "DD-PBE0": -51.4, "r²SCAN": -52.6, "PBEsol": -45.0}, "core's_part_of_a_in_HSE06_MHz": 10.5, "axial_b_MHz": {"HSE06": -13.9, "DD-PBE0": -13.7, "r²SCAN": -14.4, "PBEsol": -13.9}, "principal_values_in_HSE06_MHz": [-76.3, -35.0, -34.4], "axis_of_b_in_HSE06": "0.24 0.70 0.67", "quadrupole_coupling_eQVzz/h_MHz": {"HSE06": -5.0, "DD-PBE0": -5.1, "r²SCAN": -4.75, "PBEsol": -4.72}, "η_in_HSE06": 0.25}, {"nucleus": "¹⁷O", "count": 1, "place_Å": "1.77 -0.67 1.25", "from_the_nearest_atom_with_the_most_spin_Å": 3.38, "neighbours": "2 Si at 1.58 to 1.64 Å", "spin_on_each_atom": {"HSE06": 0.043, "DD-PBE0": 0.042, "r²SCAN": 0.043, "PBEsol": 0.045}, "spin_in_its_sphere_in_HSE06": {"s": 0.006, "p": 0.024}, "isotropic_a_MHz": {"HSE06": -57.1, "DD-PBE0": -56.6, "r²SCAN": -61.2, "PBEsol": -59.3}, "core's_part_of_a_in_HSE06_MHz": 3.05, "axial_b_MHz": {"HSE06": -5.39, "DD-PBE0": -5.36, "r²SCAN": -5.74, "PBEsol": -5.46}, "principal_values_in_HSE06_MHz": [-67.9, -51.9, -51.6], "axis_of_b_in_HSE06": "-0.44 0.89 0.15", "quadrupole_coupling_eQVzz/h_MHz": {"HSE06": -6.13, "DD-PBE0": -6.24, "r²SCAN": -5.87, "PBEsol": -5.78}, "η_in_HSE06": 0.12}, {"nucleus": "¹⁷O", "count": 1, "place_Å": "-0.94 1.67 2.83", "from_the_nearest_atom_with_the_most_spin_Å": 1.6, "neighbours": "2 Si at 1.60 to 1.63 Å", "spin_on_each_atom": {"HSE06": 0.032, "DD-PBE0": 0.031, "r²SCAN": 0.031, "PBEsol": 0.033}, "spin_in_its_sphere_in_HSE06": {"s": 0.005, "p": 0.021}, "isotropic_a_MHz": {"HSE06": -48.1, "DD-PBE0": -48.3, "r²SCAN": -50.0, "PBEsol": -48.5}, "core's_part_of_a_in_HSE06_MHz": 2.84, "axial_b_MHz": {"HSE06": -4.98, "DD-PBE0": -4.94, "r²SCAN": -5.06, "PBEsol": -4.95}, "principal_values_in_HSE06_MHz": [-58.0, -43.4, -42.8], "axis_of_b_in_HSE06": "-0.52 0.32 0.79", "quadrupole_coupling_eQVzz/h_MHz": {"HSE06": -5.87, "DD-PBE0": -5.96, "r²SCAN": -5.62, "PBEsol": -5.56}, "η_in_HSE06": 0.16}, {"nucleus": "¹⁷O", "count": 1, "place_Å": "-0.33 3.47 0.95", "from_the_nearest_atom_with_the_most_spin_Å": 1.59, "neighbours": "2 Si at 1.59 to 1.63 Å", "spin_on_each_atom": {"HSE06": 0.048, "DD-PBE0": 0.046, "r²SCAN": 0.048, "PBEsol": 0.05}, "spin_in_its_sphere_in_HSE06": {"s": 0.005, "p": 0.035}, "isotropic_a_MHz": {"HSE06": -38.6, "DD-PBE0": -39.7, "r²SCAN": -41.3, "PBEsol": -37.6}, "core's_part_of_a_in_HSE06_MHz": 5.62, "axial_b_MHz": {"HSE06": -7.92, "DD-PBE0": -7.85, "r²SCAN": -8.13, "PBEsol": -7.91}, "principal_values_in_HSE06_MHz": [-54.5, -31.0, -30.4], "axis_of_b_in_HSE06": "-0.35 0.91 0.22", "quadrupole_coupling_eQVzz/h_MHz": {"HSE06": -5.63, "DD-PBE0": -5.73, "r²SCAN": -5.35, "PBEsol": -5.33}, "η_in_HSE06": 0.25}], "agreement_between_methods": {"about": "Each is against HSE06. The overlap is 1 − Σ|s − s′|/Σ(|s| + |s′|) over all atoms, and is 1 where their spins are the same. The counts and the mean are over the shells above that have a principal value of 5 MHz or more in HSE06, and the mean is of the changes' sizes, in the principal value whose axis lies nearest to that of HSE06's largest.", "DD-PBE0": {"overlap_of_the_atoms'_spins": 0.99, "shells_with_the_same_sign_of_a": "8 of 8", "same_strongest_shell": true, "mean_change_in_the_largest_principal_value_percent": 5}, "r²SCAN": {"overlap_of_the_atoms'_spins": 0.99, "shells_with_the_same_sign_of_a": "8 of 8", "same_strongest_shell": true, "mean_change_in_the_largest_principal_value_percent": 6}, "PBEsol": {"overlap_of_the_atoms'_spins": 0.97, "shells_with_the_same_sign_of_a": "8 of 8", "same_strongest_shell": true, "mean_change_in_the_largest_principal_value_percent": 12}}, "host_crystal": {"space_group": "P3_221", "primitive_cell_Å": ["4.9192 0.0000 0.0000", "-2.4596 4.2602 0.0000", "0.0000 0.0000 5.4160"], "supercell_matrix": [[-2, 1, 0], [-2, -3, 0], [2, 1, 2]], "nearest_image_Å": 13}, "run_times": ["a rough start in PBEsol or PBEsol+U, an HSE06 relaxation, and the couplings in HSE06 and then in the three other methods, in VASP (144 atoms): 4,805 s on 16 vCPUs (AMD EPYC)."]}